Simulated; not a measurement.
{"formula": "Zr8VSn2", "space_group": "Immm", "property": "magnetic ground state among collinear orders", "method": {"name": "r²SCAN", "program": "dft", "known_error": "On metals of V to Ni other than oxides and halides in our tests, it told rightly whether a magnet has a net moment or is an antiferromagnet in 82 of 96, made strong magnets' net moments 14% too large on average, and gave moments to 13 of 22 that have no magnetic order. Its competing phases and elements may have used any of our builds. Put on one zero, their energies agreed within 0.13 meV per atom in nine of ten, but about one magnetic run in fifty ended in another state."}, "notes": ["The moments are spins alone, and a site's is that within a sphere whose radius is about 0.4 of its atom's shortest bond.", "A label such as Zr1 counts that element's sites, in the structure's order.", "The values with spin–orbit coupling rest on a further run, with no atom moved and the spins started along c. All the others leave it out.", "Moments that are too large can reverse the polarisation's sign, as they do in iron.", "In our tests r²SCAN made most magnetic metals' net moments too large, a few by over half. A weak moment can be several times too large, and even a large one may not be real."], "caution": "Some of these results are doubtful; see the notes after them.", "structure": {"cell": {"a": 5.121, "b": 6.72, "c": 14.158}, "sites": [["Zr", "4g", 0, 0.2597, 0], ["Zr", "4i", 0, 0, 0.1736], ["Zr", "8l", 0, 0.2268, 0.3676], ["V", "2b", 0, 0.5, 0.5], ["Sn", "4j", 0.5, 0, 0.3109]], "relaxed_in": "r²SCAN", "starting_structure": "a calculated one from the Alexandria database"}, "values": {"magnetic_order": "ferrimagnetic", "kind_of_order_is_decided_in_this_method": true, "net_moment_μB_per_formula_unit": 0.7, "magnetisation_T": 0.033, "site_moments_μB": {"Zr1": 0.32, "Zr2": 0.37, "V": -1.5}, "spin_polarisation_at_fermi_level_percent": -13, "with_spin_orbit": {"sizes_of_spin_moments_μB": {"Zr": {"from": 0.03, "to": 0.38}, "V": 1.51}, "net_spin_moment_μB_per_formula_unit": 0.74}, "without_it_on_the_same_k_points": {"sizes_of_spin_moments_μB": {"Zr": {"from": 0.03, "to": 0.38}, "V": 1.51}, "net_spin_moment_μB_per_formula_unit": 0.74}, "list_of_orders": [{"order": "parallel spins on V", "energy_meV_per_magnetic_atom": 0}, {"order": "spins opposed in none of the V–V pairs at 5.12 Å, none at 6.72 Å and all at 8.24 Å", "energy_meV_per_magnetic_atom": 5.4}, {"order": "spins opposed in none of the V–V pairs at 5.12 Å, half at 6.72 Å and 1/4 at 8.24 Å", "energy_meV_per_magnetic_atom": 6.3}, {"order": "spins opposed in none of the V–V pairs at 5.12 Å, all at 6.72 Å and half at 8.24 Å", "energy_meV_per_magnetic_atom": 17.6}, {"order": "spins opposed in all of the V–V pairs at 5.12 Å, none at 6.72 Å and half at 8.24 Å", "energy_meV_per_magnetic_atom": 78}]}, "ground_state": {"method": "r²SCAN", "program": "dft", "energy_above_hull_meV_per_atom": 91}, "notes_on_the_results": {"notes": ["By their coarse meshes of k-points, the list's energies can be several meV off.", "The polarisation is averaged over about 0.1 eV, and is negative since it favours the minority spin.", "The largest moments, on V, are outweighed by an opposed spin that is spread over the other atoms and between them.", "This is the lowest state found from eight collinear starts. The list's distances and energies, per V, are from rougher runs with fewer k-points, on the structure relaxed from parallel spins. With the two compared states relaxed and with the full k-points, the best other state whose large spins aren't parallel lies 12.2 meV per V higher. The list leaves out further states, from +95 up."]}}